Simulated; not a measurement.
{"formula": "Sb2Te2S", "space_group": "R-3m", "property": "lattice thermal conductivity", "of": {"temperature_K": 600}, "method": {"name": "the phonons' Boltzmann equation with three-phonon, four-phonon and isotope scattering, and wave-like tunnelling between branches, on forces from r²SCAN+rVV10", "program": "The DFT code, phono3py 4.13 and FourPhonon 1.3, with our own scripts for the force constants", "known_error": "In our tests near 300 K, some in PBEsol, crystals that were too anharmonic for this method or had imaginary modes came out at 0.3 to 4 times the measured value."}, "notes": ["The crystal is taken as perfectly ordered, and any mixing of its elements on one kind of site, as in a solid solution, would usually lower the conductivity, and greatly if their masses differ widely.", "Wavevectors q are in the reciprocal axes of the conventional cell.", "The values leave out spin–orbit coupling.", "The remaining notes are on the crystal's structure and ground state.", "Without spin–orbit coupling, a narrow gap in r²SCAN+rVV10 of a compound of Sb, Te, Hg or Tl can be too wide as well as too narrow.", "With spin–orbit coupling a gap in r²SCAN+rVV10 is usually too narrow, so it needn't be nearer the real one than the gap without."], "caution": "Some of these results are doubtful; see the notes after them.", "values": {"conductivity_W_per_m_K": null}, "structure": {"cell": {"a": 4.156, "c": 30.055}, "sites": [["Sb", "6c", 0, 0, 0.3887], ["Te", "6c", 0, 0, 0.2199], ["S", "3a", 0, 0, 0]], "relaxed_in": "r²SCAN+rVV10", "starting_structure": "a calculated one from the Alexandria database"}, "ground_state": {"method": "r²SCAN+rVV10", "program": "dft", "energy_above_hull_meV_per_atom": 2, "magnetic_order": "none"}, "notes_on_the_results": {"notes": ["The conductivity isn't settled, since at 600 K the calculated widths of its phonons are on average 13.2% of their frequencies, and we trust this perturbation theory only up to 8%. Without four-phonon scattering, whose calculated rates are unsure once they are so high, the mean width would be 7.3%. The fitted force constants give no imaginary phonon.", "Much of the heat would pass by tunnelling between modes, which this method overestimates in a crystal of weakly bound layers, chains or molecules. The solution itself came to 0.86 W/(m K), as a mean over directions. That and the figures below may be far off, and count as no values. In our tests, crystals that were too anharmonic mostly came out at 0.4 to 0.9 times their measured conductivities, but CuI at 4 times. The force constants were fitted to the forces in 114 randomly displaced supercells, without the long-range forces of Born charges, for which the crystal's gap in r²SCAN+rVV10 is too narrow.", "By direction, the solution came to 1.12 W/(m K) in the plane of a and b, and 0.36 along c. The lowest isn't settled, since much of it is tunnelling between modes, which this method overestimates across weakly bound layers or chains.", "The heat capacity is 1.37 MJ/(m³ K). In displacements as large as classical thermal motion's, the cubic forces are 26% of the harmonic ones. The strongest bonds set that figure, which says little of a loosely held atom. Over all the modes, most of which carry little heat, the phonons' widths are on average 13.2% of their frequencies, and would be 7.3% without four-phonon scattering. Four-phonon collisions make 20% of the scattering of those that carry the heat.", "Half of the heat is carried by phonons below 33 cm⁻¹, and nine tenths below 117, in a spectrum that reaches 231. Half is carried by free paths of over 8.8 nm, in modes that hold 1.3% of the heat capacity. Half is carried by phonons that are faster than 1.6 km/s, and half by those that live longer than 6.0 ps. These medians follow whichever modes still carry the heat, so more scattering can raise them.", "By frequency, in steps of 20 cm⁻¹ from zero, the shares of the heat are 22, 40, 14, 6, 6, 4, 3 and 2%, with 4% above 160. By branch, counted from the lowest at each wavevector, the first 6 carry 23, 23, 26, 3, 4 and 3%, and the other 9 together 18%.", "These are the 8 modes with the largest shares of the heat on this mesh of 2,601 wavevectors, each with its number of equivalent wavevectors, its frequency, speed and lifetime, and their joint share: branch 3 at q = (1/17, 0, 0), ×6, 20 cm⁻¹, 3.6 km/s, 11 ps, 3.0%; branch 3 at q = (0, 0, 1/3), ×2, 9 cm⁻¹, 2.3 km/s, 99 ps, 2.5%; branch 3 at q = (1/17, 0, 1/3), ×6, 20 cm⁻¹, 3.3 km/s, 13 ps, 2.3%; branch 1 at q = (1/17, 0, 0), ×6, 9 cm⁻¹, 1.8 km/s, 33 ps, 2.2%; branch 3 at q = (0, 1/17, 1/3), ×6, 23 cm⁻¹, 3.4 km/s, 11 ps, 2.1%; branch 2 at q = (1/17, 0, 0), ×6, 12 cm⁻¹, 2.1 km/s, 19 ps, 1.8%; branch 1 at q = (0, 1/17, 1/3), ×6, 10 cm⁻¹, 1.5 km/s, 41 ps, 1.6%; branch 3 at q = (1/17, 1/17, 1/3), ×12, 34 cm⁻¹, 2.8 km/s, 7.1 ps, 1.6%. The modes nearest Γ also stand for the longer waves that the mesh misses, so their shares, and those of the lowest frequencies, depend on the mesh. The four-phonon rates are sampled at random, so the lifetime and share of a mode that is scattered mostly that way can be far off.", "It would be 25% higher without four-phonon scattering, the same with one isotope of each element, and 1% lower by relaxation times, which treat every collision as resisting the flow. Tunnelling between modes gives 30% of it, or 0.26 W/(m K), which is left out of the shares of the heat above. Our own correction for the longest sound waves, which phono3py's mesh samples poorly, gives 6% of the conductivity. In grains of 100 nm, whose walls scatter every phonon, it is 0.77 W/(m K), or 90% as much. Of the heat in those grains, tunnelling aside, half is carried below 37 cm⁻¹ and nine tenths below 123, and the lowest three branches carry 67%. Tunnelling isn't calculated again for the mean values without four-phonon scattering, with one isotope of each element and in grains, but is held at 0.26 W/(m K).", "By the fitted force constants, the lowest optical mode at Γ is 42 cm⁻¹, moving the atoms mostly perpendicular to c, with 61% of its kinetic energy on Sb and 39% on Te; and the lowest mode of the waves that double the cell, at q = (0, 0, 3/2), is 16 cm⁻¹, moving the atoms mostly perpendicular to c, with 53% of its kinetic energy on Sb and 42% on Te. Under 40 cm⁻¹ the fit can be off by tens of cm⁻¹, and can hide a weak instability.", "At 600 K its phonons are strongly damped. Heat then also shifts their frequencies, which is left out, and can change the value by a third or more.", "A separate calculation of its harmonic spectrum, by frozen waves, found no imaginary mode at its own wavevectors."]}, "run_times": {"this_property": ["Drawing of randomly displaced supercells: 1 s on 4 vCPUs (AMD EPYC).", "r²SCAN+rVV10 single point, 118 runs: from 9 s (30 atoms, 16 k-points) to 63 s (25 atoms, 36 k-points) on 16 vCPUs, summing to 38 min.", "phono3py and FourPhonon, phonon Boltzmann transport with three-phonon scattering and randomly sampled four-phonon processes, after a fit of force constants to given forces (5 atoms, 2,601 three-phonon q-points): 4.7 min on 16 vCPUs (AMD EPYC).", "Together these used 11 vCPU-hours."]}}